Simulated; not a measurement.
{"formula": "NaAg5F6", "space_group": "C2/m", "property": "refractive index and optical absorption", "method": {"name": "r²SCAN by independent particles, moved to HSE06's gap, without excitons, local fields, phonons or spin–orbit coupling", "program": "dft", "known_error": "In our tests on 54 crystals with direct gaps over 1.2 eV, it missed the refractive index measured below the gap by 3% on average, while Abbe numbers were about a quarter too high, and absorption near the edge was often only half the measured."}, "notes": ["The onsets share the error of HSE06's gap. In our tests on 80 compounds of Cu or Ag, HSE06 missed the measured gap by 0.35 eV on average, and was usually too narrow.", "The remaining notes are on the crystal's structure and ground state.", "r²SCAN puts Cu's and Ag's filled d levels too high, so such a compound's gap is typically 1 to 2 eV too narrow, and can close."], "caution": "Some of these results are doubtful; see the notes after them.", "values": {"refractive_index_at_long_wavelengths": 1.85, "electronic_permittivity": 3.43, "refractive_index_at_589_nm": 1.92, "refractive_index_at_589_nm_by_polarisation": {"at 46° from c": 1.91, "at 30° from a": 1.91, "along b": 1.93}, "birefringence_at_long_wavelengths": 0.023, "birefringence_at_589_nm": 0.02, "abbe_number": null, "onset_of_direct_absorption_at_1_per_μm_eV": 2.82, "onset_above_band_gap_eV": 1.15, "onset_of_direct_absorption_at_10_per_μm_eV": 3.61, "direct_absorption_at_589_nm_per_μm": 0.43, "efficiency_of_an_ideal_solar_cell_0.5_μm_thick_by_direct_absorption_percent": 11.9}, "structure": {"cell": {"a": 6.304, "b": 9.819, "c": 5.703, "beta": 106.36}, "sites": [["Na", "2a", 0, 0, 0], ["Ag", "2d", 0, 0.5, 0.5], ["Ag", "4g", 0, 0.3497, 0], ["Ag", "4h", 0, 0.1895, 0.5], ["F", "4i", 0.2167, 0, 0.7299], ["F", "8j", 0.2283, 0.1583, 0.2234]], "relaxed_in": "r²SCAN", "starting_structure": "a calculated one from the Alexandria database"}, "ground_state": {"method": "r²SCAN", "program": "dft", "energy_above_hull_meV_per_atom": 14, "magnetic_order": "none"}, "notes_on_the_results": {"notes": ["Every transition is moved up by 1.30 eV, which makes the least direct gap 1.67 eV, as in HSE06. That is also its band gap.", "The transition across r²SCAN's least direct gap, at Γ, is forbidden or nearly so: its Kane energy 2|p|²/m is under 0.01 eV. No transition at that point up to 3.0 eV higher has a mean Kane energy of 1 eV.", "Direct absorption that is under 1 per μm, but can still matter in a thick piece, begins at the least direct gap of 1.67 eV.", "Some polarisation reaches 1 per μm at 2.70 eV, and at 2.92 eV all of them do, a spread of 0.22 eV. The first polarisation lies along b and the last at 32° from a, 90° apart.", "Up to 9 eV, the mean ε₂, smoothed by 0.1 eV, has peaks of 1.5 at 4.1 eV and 1.9 at 5.6 eV.", "Light of 589 nm lies above the direct gap, so the index there is the real part of a complex one, which we haven't tested and which can change fast with the wavelength. The mean index rises by 0.0562 from 656 to 486 nm, for an Abbe number of 16.3, which doesn't count, since the crystal absorbs at or near those wavelengths.", "Sunlight (AM1.5G) offers 23.4 mA/cm² above the band gap of 1.67 eV, of which a film 500 nm thick on a mirror, with no reflection at its front, absorbs 9.6. With only the radiative loss of a perfect absorber with that gap, a film's efficiency would be 11.9%. That is as uncertain as the absorption near the edge.", "The shift exceeds the gap that it corrects, so the strength of the absorption near the edge is uncertain."]}, "run_times": {"this_property": ["HSE06 single point with band energies (12 atoms, 105 k-points, bands at 7 k-points): 33 s on 16 vCPUs (Intel Xeon).", "r²SCAN single point with independent-particle optics (12 atoms, 192 k-points, 110 bands, k·p interpolation between the k-points): 66 s on 4 vCPUs (Intel Xeon).", "r²SCAN single point with independent-particle optics (12 atoms, 192 k-points, 1 k-point for the optics, 15 empty bands): 25 s on 4 vCPUs (Intel Xeon).", "Together these used 15 vCPU-minutes."]}}